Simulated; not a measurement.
{"formula": "Lu6CoBr10", "space_group": "P-1", "property": "electric field gradients and quadrupole couplings", "method": {"name": "r²SCAN+rVV10", "program": "dft", "known_error": "In our tests on 74 crystals, none a known magnet or with a U, 83 quadrupole couplings lay typically 10% from the measured ones, but small ones can be far off, and in four salts with nearly degenerate d orbitals Fe's Mössbauer splittings were mostly 1.6 to 3 times too large."}, "notes": ["The gradients are for atoms at rest. Vzz is the tensor's principal value of largest size. A coupling is the size of eQVzz/h, for the isotope's tabulated quadrupole moment Q (Stone, IAEA, INDC(NDS)-0833, 2021). A site's number counts its element's sites in the structure's order.", "Spin–orbit coupling is left out, which can move the gradients at and beside Lu. In our tests it moved some heavy elements' by next to nothing, and Bi's in Bi₂Se₃ by over half.", "The gradients are those of the magnetic state, whose order, uneven filling of the orbitals or slight distortion can give a site a gradient or an asymmetry that the structure's symmetry forbids. Where it makes a site's atoms differ, the largest is given. An NQR line leaves out the hyperfine field of that order, which would split it.", "The remaining notes are on the crystal's structure and ground state.", "r²SCAN+rVV10 can choose the wrong magnetic order, or give one to a crystal that really has none."], "caution": "Some of these results are doubtful; see the notes after them.", "structure": {"cell": {"a": 7.051, "b": 8.714, "c": 8.835, "alpha": 108.14, "beta": 97.22, "gamma": 105.37}, "sites": [["Lu", "2i", 0.0288, 0.7136, 0.9145], ["Lu", "2i", 0.1183, 0.0433, 0.7531], ["Lu", "2i", 0.3596, 0.1336, 0.1749], ["Co", "1a", 0, 0, 0], ["Br", "2i", 0.0878, 0.3755, 0.8202], ["Br", "2i", 0.2104, 0.7347, 0.6465], ["Br", "2i", 0.2646, 0.0912, 0.4681], ["Br", "2i", 0.3571, 0.462, 0.2779], ["Br", "2i", 0.4498, 0.8133, 0.0905]], "relaxed_in": "r²SCAN+rVV10", "starting_structure": "a guess, made by putting other elements into another crystal's structure, and relaxing or resizing it with learned potentials"}, "values": {"sites": {"Lu1": {"Vzz_1e21_V_per_m2": -9.04, "asymmetry": 0.43, "isotope": "175Lu", "quadrupole_coupling_size_MHz": 763, "highest_NQR_line_MHz": 160}, "Lu2": {"Vzz_1e21_V_per_m2": -20.4, "asymmetry": 0.31, "isotope": "175Lu", "quadrupole_coupling_size_MHz": 1721, "highest_NQR_line_MHz": 365}, "Lu3": {"Vzz_1e21_V_per_m2": -21.4, "asymmetry": 0.47, "isotope": "175Lu", "quadrupole_coupling_size_MHz": 1804, "highest_NQR_line_MHz": 378}, "Co": {"Vzz_1e21_V_per_m2": 10.7, "asymmetry": 0.11, "isotope": "59Co", "quadrupole_coupling_size_MHz": 109, "highest_NQR_line_MHz": 23.3}, "Br1": {"Vzz_1e21_V_per_m2": -13.1, "asymmetry": 0.84, "Vzz_axis": "at 88° to its shortest bond (to Lu)", "isotope": "79Br", "quadrupole_coupling_size_MHz": 98.0, "highest_NQR_line_MHz": 54.5}, "Br2": {"Vzz_1e21_V_per_m2": 4.04, "asymmetry": 0.16, "Vzz_axis": "at 58° to its shortest bond (to Lu)", "isotope": "79Br", "quadrupole_coupling_size_MHz": 30.1, "highest_NQR_line_MHz": 15.1}, "Br3": {"Vzz_1e21_V_per_m2": -13.2, "asymmetry": 0.83, "Vzz_axis": "at 87° to its shortest bond (to Lu)", "isotope": "79Br", "quadrupole_coupling_size_MHz": 98.8, "highest_NQR_line_MHz": 54.8}, "Br4": {"Vzz_1e21_V_per_m2": -7.84, "asymmetry": 0.46, "Vzz_axis": "at 90° to its shortest bond (to Lu)", "isotope": "79Br", "quadrupole_coupling_size_MHz": 58.5, "highest_NQR_line_MHz": 30.3}, "Br5": {"Vzz_1e21_V_per_m2": 6.76, "asymmetry": 0.14, "Vzz_axis": "towards a neighbouring Lu", "isotope": "79Br", "quadrupole_coupling_size_MHz": 50.5, "highest_NQR_line_MHz": 25.3}}}, "ground_state": {"method": "r²SCAN+rVV10", "program": "dft", "energy_above_hull_meV_per_atom": 7, "magnetic_order": "ferromagnetic", "kind_of_order_is_decided_in_this_method": false}, "notes_on_the_results": {"notes": ["By Löwdin's projections, Br1's p orbital along the axis of Vzz holds 1.86 electrons, and the two across it 1.76 each on average; Br3's p orbital along the axis of Vzz holds 1.86 electrons, and the two across it 1.76 each on average; Br4's p orbital along the axis of Vzz holds 1.84 electrons, and the two across it 1.77 each on average. These counts move charge from anions to cations, so they compare only between sites with like neighbours, and to about 0.03 electron. In our tests an imbalance of under 0.2 electron followed the gradient poorly.", "Where the asymmetry is near 1, Vzz's sign and axis say little.", "The remaining notes are on the crystal's structure and ground state.", "The magnetic order is undecided, since the lowest states are too close to rank with confidence.", "The gap depends on the order: in r²SCAN+rVV10 and on the same k-points, another state, with opposed spins and no net moment, has a gap that is 0.12 eV wider.", "In r²SCAN+rVV10, a gap as narrow as this crystal's is often half the real one, or less."]}, "run_times": {"this_property": ["r²SCAN+rVV10 single point with electric field gradients (17 atoms, 96 k-points, spin-polarised): 3.0 min on 16 vCPUs (Intel Xeon).", "r²SCAN+rVV10 single point (17 atoms, 96 k-points, spin-polarised): 2.9 min on 16 vCPUs (Intel Xeon).", "Together these used 94 vCPU-minutes."]}}